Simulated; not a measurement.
{"formula": "Nb10Ge6S", "space_group": "P-31m", "property": "relaxed structure and formation energy", "method": {"name": "r²SCAN", "program": "dft", "known_error": "On alloys and other crystals with few anions or none in our tests, it missed measured formation enthalpies by 0.05 eV per atom and volumes by 1.5% on average. Its competing phases and elements may have used any of our builds. Put on one zero, their energies agreed within 0.13 meV per atom in nine of ten, but about one magnetic run in fifty ended in another state."}, "notes": ["A learned potential took the relaxation's first steps, and DFT finished it. No distortion of lower symmetry was looked for, except any that an order of spins or orbitals brings, so the crystal may be unstable against one.", "The hull is built from a list of measured and predicted phases of these elements, in the same method. Most of those were relaxed by a learned potential and then loosely by DFT, which in a few left the potential's cell as it was.", "In our tests the cohesive energies of 22 transition metals missed by 0.4 eV per atom on average, and a compound carries its elements' errors in proportion.", "The states at the Fermi level are averaged over about 0.1 eV.", "A label such as Nb1 counts that element's sites, in the structure's order.", "The formation energy is relative to bcc Nb, diamond Ge and orthorhombic S₈.", "Our list of phases has no other structure of this formula, so none was compared."], "structure": {"cell": {"a": 7.773, "c": 5.344}, "sites": [["Nb", "2c", "1/3", "2/3", 0], ["Nb", "2d", "1/3", "2/3", 0.5], ["Nb", "6k", 0.2553, 0, 0.261], ["Ge", "6k", 0.3956, 0, 0.7483], ["S", "1a", 0, 0, 0]], "relaxed_in": "r²SCAN", "before_relaxation": {"source": "a guess, made by putting other elements into another crystal's structure, and relaxing or resizing it with learned potentials", "space_group": "P-31m", "cell": {"a": 7.768, "c": 5.396}, "sites": [["Nb", "2c", "1/3", "2/3", 0], ["Nb", "2d", "1/3", "2/3", 0.5], ["Nb", "6k", 0.2555, 0, 0.27], ["Ge", "6k", 0.3957, 0, 0.752], ["S", "1a", 0, 0, 0]]}}, "values": {"formation_energy_eV_per_atom": -0.619, "energy_above_hull_meV_per_atom": 2, "cohesive_energy_eV_per_atom": 5.95, "band_gap_eV": 0.0, "states_at_fermi_level_per_eV_per_atom": 0.46, "unenhanced_sommerfeld_coefficient_mJ_per_K2_per_mol_of_atoms": 1.08, "density_g_per_cm3": 8.3, "volume_Å3_per_atom": 16.45, "magnetic_order": "none", "dimensions_of_bonding": 3, "is_polar": false, "nearest_neighbours_Å": {"Nb–S": 2.43, "Nb–Nb": 2.67, "Nb–Ge": 2.7}, "neighbours": {"Nb1": "8 Nb (2 at 2.67 and 6 at 3.26 Å) and 6 Ge at 2.74 Å", "Nb2": "8 Nb (2 at 2.67 and 6 at 3.21 Å) and 6 Ge at 2.73 Å", "Nb3": "1 S at 2.43 Å, 5 Ge at 2.70 to 2.95 Å and 10 Nb at 3.21 to 3.44 Å", "Ge": "9 Nb at 2.70 to 2.95 Å and 2 Ge at 3.11 and 3.14 Å", "S": "6 Nb at 2.43 Å [SNb₆ octahedron]"}, "lowest_mixture_of_other_formulas": [{"formula": "Nb5Ge3", "space_group": "I4/mcm", "share_of_atoms": 0.852, "formation_energy_eV_per_atom": -0.555, "structure_is_from": "Alexandria"}, {"formula": "Nb2S3", "space_group": "P6_322", "share_of_atoms": 0.098, "formation_energy_eV_per_atom": -1.341, "structure_is_from": "our own calculations"}, {"formula": "NbGe2", "space_group": "P6_222", "share_of_atoms": 0.05, "formation_energy_eV_per_atom": -0.329, "structure_is_from": "the Materials Project"}], "energy_above_that_mixture_meV_per_atom": 2}, "notes_on_the_results": {"notes": ["The relaxed crystal is itself among the listed phases, one built by analogy with a form of Nb₁₀Ge₆C.", "No lower state came from starting with parallel spins."]}, "run_times": {"relaxation_and_ground_state": ["The learned potential PET-MAD, first guess at the structure, which DFT may not use (17 atoms): 15 s on 4 vCPUs (AMD EPYC).", "r²SCAN single point, 2 runs (17 atoms): 19 s (175 k-points, light settings) and 40 s (45 k-points, spin-polarised) on 4 vCPUs (Intel Xeon).", "r²SCAN single point, 3 runs (17 atoms): from 7 s to 16 s (both of those: 175 k-points, spin-polarised, light settings) on 16 vCPUs, summing to 37 s.", "r²SCAN relaxation, 2 runs (17 atoms): 13 s (175 k-points, 5 steps) and 16 s (324 k-points, 4 steps) on 16 vCPUs.", "r²SCAN single point with band energies (17 atoms, 200 k-points, bands at 95 k-points): 29 s on 16 vCPUs (Intel Xeon).", "Together these used 30 vCPU-minutes."]}}